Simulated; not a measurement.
{"formula": "Ba3O2At2", "space_group": "C2/m", "property": "spin–orbit splittings at the band edges", "method": {"name": "r²SCAN with spin–orbit coupling", "program": "dft", "known_error": "In our tests on 11 semiconductors with no atom heavier than tellurium, r²SCAN's split-off energies were typically 5% under the measured ones (in Carrier and Wei, arXiv:cond-mat/0403409), while its gaps are usually too narrow, and its spin splittings have had only one test against measurement (Sakano et al., arXiv:1205.3005)."}, "notes": ["The bands, and so the gap, were made self-consistent with spin–orbit coupling, with no atom moved.", "The crystal has an inversion, which with time reversal keeps every level twofold, so no band's spins are split.", "The remaining notes are on the crystal's structure and ground state.", "Nearly all the compounds of At from which the hull is built are copies of like elements' compounds, so a missing competing phase is likelier than usual.", "Spin–orbit coupling, left out unless a result names it, is strong in At. In our r²SCAN tests it raised four astatides' formation energies by 0.2 eV per At atom, lowered KAtF₄'s by as much, and narrowed the astatides' gaps by up to 0.9 eV.", "The gap in r²SCAN+rVV10 is typically 20 to 30% too narrow, by our tests."], "structure": {"cell": {"a": 14.31, "b": 4.398, "c": 9.049, "beta": 124.44}, "sites": [["Ba", "2a", 0, 0, 0], ["Ba", "4i", 0.1969, 0, 0.7916], ["O", "4i", 0.1954, 0, 0.0678], ["At", "4i", 0.4204, 0, 0.637]], "relaxed_in": "r²SCAN+rVV10", "starting_structure": "a guess, made by putting other elements into another crystal's structure, with its cell estimated from like compounds, by learned potentials and a fit to DFT's volumes"}, "values": {"r²SCAN_gap_without_the_coupling_eV": 2.66, "r²SCAN_gap_with_the_coupling_eV": 2.64, "valence_top_at": "Γ", "conduction_bottom_at": "Γ", "valence_spin_splitting_meV": 0, "valence_spin_splitting_coefficient_α_eV_Å": 0, "conduction_spin_splitting_meV": 0, "conduction_spin_splitting_coefficient_α_eV_Å": 0}, "ground_state": {"method": "r²SCAN+rVV10", "program": "dft", "energy_above_hull_meV_per_atom": 22, "magnetic_order": "none"}, "notes_on_the_results": {"notes": ["Without the coupling, neither edge is a threefold level that lies clear of the other bands, so no split-off energy is given."]}, "run_times": {"this_property": ["r²SCAN single point, 2 runs (7 atoms): 13 s (48 k-points) and 30 s (160 k-points) on 4 vCPUs (Intel Xeon).", "r²SCAN single point with band energies, 2 runs (7 atoms, 48 k-points): 20 s (bands at 29 k-points) and 41 s (bands at 90 k-points) on 4 vCPUs (Intel Xeon).", "r²SCAN+SOC single point with band energies (7 atoms, 48 k-points, with a search for the band edges over many further k-points): 3.6 min on 16 vCPUs (Intel Xeon).", "Together these used 65 vCPU-minutes."]}}